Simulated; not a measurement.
{"formula": "Ba2MnPtO6", "space_group": "P-3m1", "property": "magnetic ordering temperature, exchange couplings and magnons", "method": {"name": "r²SCAN+U (U = 1.7 eV on Mn) fit to collinear orders' energies, with a classical Monte Carlo", "program": "The DFT code and UppASD 6.0.2", "known_error": "On oxides and fluorides with a U it was mostly too low, and came within a quarter of the measured ordering temperature for 7 of 9 in our first test but only 1 of 11 in a second, where it gave 0.1 to 2 times the measured one, and it was far too high for a ferromagnetic iodide."}, "notes": ["These values belong to the calculated collinear order, which may well not be the real one, and another order would have others.", "The couplings are from the energies of collinear orders, with the relaxed crystal held. 12 runs were made, in cells of up to 40 atoms. The k-meshes have 16 to 36 points.", "The model leaves out anisotropy, which can hold a collinear order against a small gain.", "The Curie–Weiss temperature is much rougher than an ordering temperature, and can have the wrong sign where couplings compete.", "A coupling's neighbours are the number of such pairs that an atom of its first site has, on average.", "With the same couplings, quantum spins S would have mean-field and Curie–Weiss temperatures (S + 1)/S times as large as these classical ones.", "With a U the couplings and magnons may still be too strong. Classical spins order too low, which can hide that in the temperature.", "The values leave out spin–orbit coupling.", "The remaining notes are on the crystal's structure and ground state.", "In our tests on oxides, the gap in r²SCAN with a U missed measured ones by 0.5 eV on average, and was about as often too wide as too narrow.", "r²SCAN+U can choose the wrong magnetic order, or give one to a crystal that really has none."], "caution": "Some of these results are doubtful; see the notes after them.", "structure": {"cell": {"a": 5.712, "c": 5.12}, "sites": [["Ba", "2d", "1/3", "2/3", 0.2364], ["Mn", "1a", 0, 0, 0], ["Pt", "1b", 0, 0, 0.5], ["O", "6i", 0.1511, 0.8489, 0.7667]], "relaxed_in": "r²SCAN+U (U = 1.7 eV on Mn)", "starting_structure": "a calculated one from the Alexandria database"}, "values": {"neel_temperature_K": null, "mean_field_temperature_K": null, "curie_weiss_temperature_K": -26, "model_keeps_the_order": false, "magnon_bandwidth_meV": null, "mean_spins_with_what_they_induce_μB": {"Mn": 3.0}, "chief_couplings": [{"pair": "Mn–Mn", "distance_Å": 5.12, "neighbours": 2, "spins": "opposed", "J_meV": -2.43}, {"pair": "Mn–Mn", "distance_Å": 5.71, "neighbours": 6, "spins": "67% opposed", "J_meV": -0.27}, {"pair": "Mn–Mn", "distance_Å": 7.67, "neighbours": 12, "spins": "33% opposed", "J_meV": -0.02}]}, "ground_state": {"method": "r²SCAN+U", "program": "dft", "energy_above_hull_meV_per_atom": 16, "magnetic_order": "antiferromagnetic"}, "notes_on_the_results": {"notes": ["They are fitted to E = −Σ J e·e over pairs of unit vectors, so a positive J favours parallel spins. There are 3 couplings, out to 7.7 Å, which take in those of longer bonds. The fit misses the energies by 0.00 meV per spin, where those energies span 6.0 meV per spin.", "All of one atom's couplings add up to: Mn +5.32 meV. In such a sum each counts as positive where it favours this order. In the model, parallel spins lie 6.0 meV per spin above this order, with the structure held.", "Cooled in UppASD, the model ends in a spiral or canted state, 0.12 meV per spin below this order. That gain is 4.2% of the cooled state's energy. In that state the Mn–Mn pairs at 5.71 Å that are parallel in this order have a mean cosine of −0.50, and the Mn–Mn pairs at 5.71 Å that are opposed in this order have a mean cosine of −0.50.", "In a classical Monte Carlo (UppASD) the cooled state orders at 8.0 K, against 21 K in mean field. Since that state isn't the collinear order that was calculated, neither of its temperatures is given as a value."]}, "run_times": {"this_property": ["r²SCAN+U single point, 6 runs (20 atoms, 36 k-points, spin-polarised): 14 to 30 s each on 4 vCPUs (AMD EPYC), summing to 2.2 min.", "r²SCAN+U single point, 6 runs (40 atoms, spin-polarised): from 18 s (16 k-points) to 25 s (20 k-points) on 16 vCPUs (AMD EPYC), summing to 2.2 min.", "UppASD, classical Heisenberg Monte Carlo temperature scan with the model's ground state (2 spins and 20 couplings per cell, supercells of some thousands of spins): 28 s on 16 vCPUs (AMD EPYC).", "Together these used 52 vCPU-minutes."]}}